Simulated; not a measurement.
{"material": "amorphous Ti₅₀Nb₃₀Ge₂₀ oxide", "family": "optical oxide films and glasses", "design": {"base": "Ti", "second": "Nb", "second_percent": 30, "third": "Ge", "third_percent": 20, "fourth": null, "fourth_percent": 0}, "nominal_atomic_percent": {"Ge": 6.35, "Nb": 9.52, "O": 68.25, "Ti": 15.87}, "method": "One cell of this glass, which learned potentials quenched from the melt and DFT then relaxed. One cell's values scatter about the glass's. Springs kept the hot anions from pairing. So fast a quench leaves more disorder than a real glass has, and the composition may really crystallise or unmix. VASP then calculated the cells in r²SCAN+rVV10 at one k-point, without spin. A cell counts as relaxed if no force is over 0.15 eV/Å. A learned potential proposes how the ions follow a strain or a field, and directions in which it slides are pinned. That can leave one cell's modulus a fifth too high. The moduli are Voigt's averages, an upper bound. Neighbours are counted within 1.32 times the cation's usual distance to its three nearest anions, and their means are over the cations. The mean bond length averages each kind of bond's median. The formation energy is from the elements' crystals and molecules, whose runs had their own cutoff and k-meshes, with no correction. The electrons' responses are plain r²SCAN's. The spectrum is of independent electrons on a finer mesh, with the empty bands raised by HSE06's shift. Tauc's line is fitted where α is 30,000 to 200,000 per cm, and no gap is given where it ends well below the cells' lowest transitions. The index is at 633 nm, from ε∞ in a finite field, with that spectrum's dispersion.", "check_against_measurements": {"summary": "Against measurements on dense films and bulk glasses of oxides and oxynitrides, this method's mean error, and its root-mean-square error in a change, were: density 1% low and 5% (45 cases); Young's modulus 18% low and 21% (29 cases); index 1% high and 3% (34 cases); dielectric constant κ 3% low and 37% (76 cases); Tauc gap 13% low and 23% (31 cases, and 1 with no value). Over amorphous materials of all sorts, they were 1% high and 2% for 50 bond lengths, and 1% high and 13% for 53 coordination numbers. No formation energy or thermal conductivity was compared.", "properties": {"density": {"bar": "met", "least_change_taken_as_resolved": "12%"}, "Young's modulus": {"bar": "missed, with an error in a change of 21% (23% among films), against a bar of 11% and 64% for predicting no change", "least_change_taken_as_resolved": "26%"}, "refractive index": {"bar": "missed, with an error in a change of 4.1% among films, against a bar of 3.5% and 19% for predicting no change", "least_change_taken_as_resolved": "7%"}, "dielectric constant κ": {"bar": "missed, with an error in a change of 37% (45% among films), against a bar of 15% and 90% for predicting no change", "least_change_taken_as_resolved": "57%"}, "Tauc gap": {"bar": "missed, with an error in a change of 23%, against a bar of 9% and 39% for predicting no change", "least_change_taken_as_resolved": "26%"}, "mean bond length": {"bar": "missed, with an error in a change of 2.7% among films, against a bar of 2% and 22% for predicting no change", "least_change_taken_as_resolved": "4%"}, "mean coordination number": {"bar": "missed, with an error in a change of 13% (15% among films), against a bar of 10% and 69% for predicting no change", "least_change_taken_as_resolved": "17%"}}}, "atoms_in_the_cell": {"Ge": 6, "Nb": 10, "O": 69, "Ti": 16}, "density_g_per_cm3": 4.117, "mean_coordination": 5.156, "mean_bond_length_angstrom": 1.904, "formation_energy_ev_per_atom": -2.846, "static_dielectric_constant": 21.889, "refractive_index": 2.198, "tauc_gap_ev": 4.155, "electronic_dielectric_constant": 4.583, "hse06_gap_between_levels_at_gamma_ev": 4.149, "failures": ["It gave no elastic constants. They came out unstable, which this method's noise can cause."], "structure_from_the_learned_potential": {"cubic_cell_side_angstrom": 10.922, "positions_angstrom": {"Ge": [[7.141, 5.571, 5.46], [9.452, 7.3, 6.46], [9.486, 3.017, 1.288], [0.73, 6.68, 4.517], [6.427, 2.873, 1.704], [5.972, 6.109, 9.45]], "Nb": [[0.621, 10.833, 3.312], [7.587, 1.248, 8.029], [4.741, 0.284, 7.992], [1.842, 7.57, 7.678], [2.0, 6.956, 10.822], [3.876, 10.15, 5.024], [0.868, 3.375, 3.566], [9.768, 9.979, 9.809], [2.733, 2.511, 6.659], [0.782, 4.186, 8.839]], "O": [[9.157, 8.194, 9.608], [7.502, 3.114, 8.264], [2.072, 4.111, 7.442], [5.374, 2.195, 2.938], [6.232, 3.323, 0.033], [6.357, 7.454, 8.413], [8.225, 8.545, 6.501], [1.996, 9.882, 4.314], [3.977, 10.022, 2.949], [10.369, 10.044, 7.952], [10.117, 2.55, 4.031], [1.83, 9.24, 6.9], [0.122, 0.279, 5.32], [4.223, 2.854, 5.589], [4.912, 9.519, 6.6], [10.168, 3.625, 7.997], [5.839, 1.307, 9.284], [9.582, 10.691, 3.466], [1.149, 9.659, 2.007], [8.007, 3.683, 2.108], [10.214, 7.581, 4.889], [6.658, 3.924, 5.307], [7.671, 5.682, 9.87], [2.728, 5.703, 1.01], [2.962, 8.578, 0.764], [9.048, 3.223, 10.532], [1.899, 6.62, 5.806], [9.612, 1.318, 1.45], [10.829, 7.136, 7.513], [2.597, 3.666, 2.485], [1.165, 3.044, 10.206], [0.322, 5.032, 4.187], [5.387, 9.824, 0.903], [8.678, 0.551, 9.454], [9.037, 5.996, 1.344], [0.265, 7.216, 0.368], [3.788, 5.362, 4.301], [5.195, 4.686, 8.827], [3.654, 3.166, 0.024], [1.773, 5.925, 9.213], [4.201, 7.208, 2.407], [1.545, 7.263, 3.124], [2.044, 8.418, 9.408], [6.634, 10.245, 8.139], [3.788, 8.196, 4.671], [6.78, 7.306, 1.465], [3.618, 6.994, 7.412], [1.667, 2.637, 5.067], [7.752, 6.109, 3.911], [3.592, 10.448, 9.213], [5.871, 6.736, 5.871], [0.602, 10.42, 10.333], [8.49, 5.797, 6.604], [10.23, 5.399, 9.653], [9.001, 9.734, 0.703], [8.842, 1.143, 6.679], [1.318, 1.467, 2.64], [7.593, 1.541, 4.336], [5.665, 4.77, 2.148], [6.093, 1.356, 6.679], [3.882, 2.129, 8.251], [4.845, 6.924, 10.507], [6.945, 1.112, 1.373], [5.229, 0.358, 4.49], [3.299, 0.485, 6.401], [0.147, 3.638, 1.655], [1.258, 1.474, 7.604], [7.039, 10.044, 2.932], [2.668, 0.818, 0.527]], "Ti": [[9.47, 6.699, 10.659], [3.902, 5.254, 2.5], [8.418, 10.878, 1.903], [0.743, 10.807, 6.978], [5.908, 2.265, 4.98], [5.185, 8.052, 1.039], [6.539, 8.652, 7.174], [2.381, 10.162, 10.651], [2.192, 2.58, 0.843], [5.642, 0.041, 2.453], [8.707, 4.188, 9.117], [7.44, 5.786, 2.191], [3.956, 6.664, 5.59], [9.229, 1.177, 4.835], [2.706, 8.623, 2.769], [4.988, 3.043, 9.669]]}}, "structure_relaxed_by_dft": {"cubic_cell_side_angstrom": 10.927, "positions_angstrom": {"Ge": [[7.13, 5.598, 5.459], [9.458, 7.297, 6.476], [9.488, 2.993, 1.34], [0.727, 6.658, 4.526], [6.425, 2.913, 1.703], [5.959, 6.139, 9.474]], "Nb": [[0.584, 0.011, 3.305], [7.604, 1.244, 8.047], [4.766, 0.291, 7.947], [1.845, 7.541, 7.684], [2.012, 6.972, 10.832], [3.884, 10.142, 5.009], [0.911, 3.374, 3.546], [9.779, 9.971, 9.829], [2.706, 2.491, 6.668], [0.758, 4.193, 8.882]], "O": [[9.148, 8.196, 9.598], [7.501, 3.111, 8.3], [2.014, 4.083, 7.461], [5.344, 2.215, 2.909], [6.269, 3.321, 0.011], [6.377, 7.464, 8.414], [8.234, 8.554, 6.498], [2.026, 9.997, 4.282], [4.058, 9.9, 2.942], [10.351, 10.013, 7.958], [10.188, 2.423, 3.961], [1.839, 9.228, 6.891], [0.099, 0.234, 5.306], [4.21, 2.859, 5.605], [4.933, 9.532, 6.567], [10.148, 3.612, 8.053], [5.863, 1.298, 9.274], [9.538, 10.672, 3.491], [1.061, 9.676, 2.079], [8.015, 3.686, 2.147], [10.221, 7.572, 4.899], [6.628, 3.955, 5.295], [7.65, 5.694, 9.916], [2.736, 5.685, 0.971], [2.915, 8.617, 0.793], [9.05, 3.199, 10.583], [1.898, 6.606, 5.821], [9.688, 1.28, 1.479], [10.837, 7.112, 7.535], [2.599, 3.695, 2.484], [1.174, 3.052, 10.256], [0.336, 4.99, 4.258], [5.374, 9.882, 0.857], [8.701, 0.546, 9.46], [9.042, 6.004, 1.361], [0.269, 7.266, 0.358], [3.797, 5.372, 4.293], [5.183, 4.714, 8.839], [3.709, 3.138, 0.015], [1.743, 5.946, 9.217], [4.176, 7.206, 2.402], [1.545, 7.241, 3.128], [2.109, 8.409, 9.406], [6.648, 10.254, 8.121], [3.727, 8.188, 4.682], [6.768, 7.352, 1.478], [3.625, 6.963, 7.421], [1.68, 2.578, 5.055], [7.73, 6.146, 3.906], [3.616, 10.457, 9.163], [5.867, 6.778, 5.874], [0.619, 10.395, 10.333], [8.486, 5.794, 6.603], [10.215, 5.4, 9.699], [9.015, 9.718, 0.715], [8.851, 1.118, 6.684], [1.41, 1.501, 2.58], [7.58, 1.571, 4.329], [5.681, 4.786, 2.116], [6.108, 1.366, 6.662], [3.908, 2.142, 8.231], [4.831, 6.989, 10.521], [6.987, 1.134, 1.398], [5.188, 0.405, 4.447], [3.337, 0.487, 6.385], [0.112, 3.691, 1.702], [1.285, 1.401, 7.605], [7.019, 10.055, 2.928], [2.693, 0.788, 0.501]], "Ti": [[9.481, 6.73, 10.691], [3.91, 5.289, 2.482], [8.425, 10.872, 1.913], [0.715, 10.753, 6.967], [5.876, 2.286, 4.978], [5.175, 8.108, 1.063], [6.549, 8.651, 7.164], [2.415, 10.157, 10.591], [2.246, 2.562, 0.835], [5.642, 0.07, 2.439], [8.69, 4.184, 9.189], [7.438, 5.82, 2.185], [3.954, 6.657, 5.591], [9.198, 1.155, 4.832], [2.647, 8.659, 2.785], [5.031, 3.04, 9.644]]}}, "run_times": ["melt and quench on the learned potential PET-MAD-S 1.6 (with VASP's single points, to correct its pressure), 6 runs (97 to 104 atoms): 7,433 to 8,000 s each on 4 vCPUs (AMD EPYC).", "r²SCAN+rVV10 relaxation in VASP, 6 runs (97 to 104 atoms): 810 to 5,055 s each on 16 vCPUs (AMD EPYC).", "r²SCAN response to a field in VASP, 4 runs (97 to 104 atoms): 2,277 to 3,550 s each on 16 vCPUs (AMD EPYC).", "r²SCAN+rVV10 force constants in VASP, 4 runs (97 to 104 atoms): 1,702 to 2,609 s each on 16 vCPUs (AMD EPYC).", "r²SCAN+rVV10 elastic constants in VASP, 5 runs (97 to 104 atoms): 2,435 to 4,894 s each on 16 vCPUs (AMD EPYC, Intel Xeon).", "HSE06 levels in VASP, 4 runs (97 to 104 atoms): 321 to 539 s each on 16 vCPUs (AMD EPYC).", "r²SCAN optical spectrum in VASP, 4 runs (97 to 104 atoms): 926 to 1,414 s each on 16 vCPUs (AMD EPYC).", "r²SCAN+rVV10 elastic constants in VASP, with no result: 2,115 s on 16 vCPUs (AMD EPYC)."]}